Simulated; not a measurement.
{"formula": "YZn4", "space_group": "Cmcm", "property": "plasma frequency and Fermi velocity", "method": {"name": "r²SCAN", "program": "The DFT code and BoltzTraP2 26.3.1", "known_error": "In our tests on 28 metals, its plasma frequencies missed the measured ones by 13% in the median and were mostly too high, most of all in the magnets Fe and FeSn, at 1.7 and 2.6 times the measured."}, "notes": ["BoltzTraP2 interpolated the bands from 3664 irreducible k-points. The sums over the Fermi surface are at 300 K, without spin–orbit coupling. The plasma frequency is Drude's, unscreened. All electrons are taken to have one mean free path λ, which isn't calculated. Correlations that make electrons heavier are left out."], "values": {"plasma_frequency_eV": 4.86, "rms_fermi_velocity_1e5_m_per_s": 6.35, "resistivity_times_mean_free_path_1e-16_ohm_m2": 14.5, "lowest_plasma_frequency_eV": 4.55, "highest_plasma_frequency_eV": 5.01, "resistivity_times_mean_free_path_along_best_axis_1e-16_ohm_m2": 13.9, "resistivity_times_mean_free_path_along_worst_axis_1e-16_ohm_m2": 15.0}, "structure": {"cell": {"a": 6.04, "b": 10.113, "c": 5.784}, "sites": [["Y", "4c", 0, 0.2358, 0.25], ["Zn", "4c", 0, 0.6532, 0.25], ["Zn", "4c", 0, 0.8902, 0.25], ["Zn", "8e", 0.2819, 0, 0]], "relaxed_in": "r²SCAN", "starting_structure": "a calculated one from the Alexandria database"}, "ground_state": {"method": "r²SCAN", "program": "dft", "energy_above_hull_meV_per_atom": 10, "magnetic_order": "none"}, "notes_on_the_results": {"notes": ["The plasma frequency is 5.01 eV along c, 5.00 along b and 4.55 along a, with a root mean square of 4.86. On their own k-mesh, these sums have 0.40 states per eV and atom at the Fermi level.", "The resistivity times λ is 13.9 × 10⁻¹⁶ Ω m² along c, 14.6 along b and 15.0 along a, with a harmonic mean of 14.5."]}, "run_times": {"this_property": ["r²SCAN single point with band energies (10 atoms, 240 k-points, bands at 80 k-points): 23 s on 4 vCPUs (Intel Xeon).", "r²SCAN single point with band energies, 9 runs (10 atoms, 240 k-points): from 11 s (bands at 207 k-points) to 86 s (bands at 1,832 k-points) on 16 vCPUs, summing to 4.2 min.", "BoltzTraP2, band interpolation and Boltzmann transport, 4 runs (10 atoms): from 6 s (7 bands, 480 irreducible k-points) to 15 s (7 bands, 1,264 irreducible k-points) on 4 vCPUs (AMD EPYC), summing to 37 s.", "BoltzTraP2, band interpolation and Boltzmann transport (10 atoms, 7 bands, 3,664 irreducible k-points): 42 s on 32 vCPUs (AMD EPYC).", "Together these used 93 vCPU-minutes."]}}